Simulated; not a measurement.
{"formula": "Zr2CoRh", "space_group": "Pmn2_1", "property": "electric field gradients and quadrupole couplings", "method": {"name": "r²SCAN", "program": "dft", "known_error": "In our tests on 74 crystals, none a known magnet or with a U, 83 quadrupole couplings lay typically 10% from the measured ones, but small ones can be far off, and in four salts with nearly degenerate d orbitals Fe's Mössbauer splittings were mostly 1.6 to 3 times too large."}, "notes": ["The gradients are for atoms at rest. Vzz is the tensor's principal value of largest size. A coupling is the size of eQVzz/h, for the isotope's tabulated quadrupole moment Q (Stone, IAEA, INDC(NDS)-0833, 2021). A site's number counts its element's sites in the structure's order.", "The gradients are those of the magnetic state, whose order, uneven filling of the orbitals or slight distortion can give a site a gradient or an asymmetry that the structure's symmetry forbids. Where it makes a site's atoms differ, the largest is given. An NQR line leaves out the hyperfine field of that order, which would split it.", "The remaining notes are on the crystal's structure and ground state.", "r²SCAN puts the magnetic metals Cr, Fe and Co too low in energy beside many of their compounds, so one that has been made can seem unstable, most of all where that element is among its competing phases.", "r²SCAN can give a metal moments that are too large, or that the real one lacks, and can choose the wrong order."], "caution": "Some of these results are doubtful; see the notes after them.", "values": {"sites": {"Zr1": {"Vzz_1e21_V_per_m2": 6.36, "asymmetry": 0.1, "isotope": "91Zr", "quadrupole_coupling_size_MHz": 27.1, "highest_NQR_line_MHz": 8.11}, "Zr2": {"Vzz_1e21_V_per_m2": 5.7, "asymmetry": 0.04, "isotope": "91Zr", "quadrupole_coupling_size_MHz": 24.2, "highest_NQR_line_MHz": 7.27}, "Co": {"Vzz_1e21_V_per_m2": 2.74, "asymmetry": 0.53, "Vzz_axis": "at 85° to its shortest bond (to Zr)", "isotope": "59Co", "quadrupole_coupling_size_MHz": 27.8, "highest_NQR_line_MHz": 5.79}, "Rh": {"Vzz_1e21_V_per_m2": -6.08, "asymmetry": 0.63}}}, "structure": {"cell": {"a": 4.373, "b": 6.084, "c": 5.195}, "sites": [["Zr", "2a", 0, 0.0724, 0], ["Zr", "2a", 0, 0.5771, 0.2225], ["Co", "2a", 0, 0.2026, 0.5305], ["Rh", "2a", 0, 0.7025, 0.7037]], "relaxed_in": "r²SCAN", "starting_structure": "a calculated one from the Open Quantum Materials Database"}, "ground_state": {"method": "r²SCAN", "program": "dft", "energy_above_hull_meV_per_atom": 80, "magnetic_order": "antiferromagnetic"}, "notes_on_the_results": {"notes": ["By Löwdin's projections, Co's d orbitals hold 7.90 electrons, and dxy + dx²−y² − (dxz + dyz)/2 − dz² is +0.04, with z along the axis of Vzz. These counts move charge from anions to cations, so they compare only between sites with like neighbours, and to about 0.03 electron. A positive imbalance makes Vzz more positive, but uneven p orbitals, which aren't counted, often outweigh it.", "At Zr1, Zr2 and Rh, a coarser mesh of k-points may change the gradient by up to a quarter, or by 0.04 × 10²¹ V/m² where it is small."]}, "run_times": {"this_property": ["r²SCAN single point with electric field gradients, 6 runs (8 atoms, spin-polarised): from 2.2 min (1,386 k-points) to 10 min (2,860 k-points) on 16 vCPUs, summing to 34 min.", "r²SCAN single point, 2 runs (8 atoms, 672 k-points, spin-polarised): 2.7 to 10 min each on 16 vCPUs (Intel Xeon).", "Together these used 13 vCPU-hours."]}}